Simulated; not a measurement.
{"formula": "SrMgAgSi2", "space_group": "I-4m2", "property": "Bader charges", "method": {"name": "r²SCAN, with Bader's analysis of the density", "program": "our DFT code", "known_error": "In our tests on over 100 crystals, our DFT code's and VASP's mean charges of an element differed by 0.01 e in the median, and by about 0.3 e at most, in perchlorates, where our DFT code's match a calculation with all the electrons."}, "notes": ["A Bader charge is not an oxidation state: in a salt it's usually smaller, and in an alloy it also counts how the atoms share the space.", "Our own script averages the atoms' charges, and gives any maximum of the density on a bond between two like atoms of a non-metal or metalloid to those atoms.", "Electrons between the atoms, as in an electride, count as an atom's unless the density has a maximum there."], "structure": {"cell": {"a": 4.374, "c": 11.005}, "sites": [["Sr", "2a", 0, 0, 0], ["Mg", "2c", 0, 0.5, 0.25], ["Ag", "2d", 0, 0.5, 0.75], ["Si", "4e", 0, 0, 0.3928]], "relaxed_in": "r²SCAN", "starting_structure": "a calculated one from the Open Quantum Materials Database"}, "values": {"mean_charges_e": {"Sr": 1.38, "Mg": 1.55, "Ag": -0.59, "Si": -1.17}, "mean_basin_volumes_Å3": {"Sr": 18.8, "Mg": 6.6, "Ag": 24.2, "Si": 27.8}}, "ground_state": {"method": "r²SCAN", "program": "our DFT code", "energy_above_hull_meV_per_atom": 10, "magnetic_order": "none"}, "run_times": {"this_property": ["Our DFT code, r²SCAN single point with Bader charges (5 atoms, 864 k-points): 13 s on 4 vCPUs (AMD EPYC)."]}}